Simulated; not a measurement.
{"formula": "Ce4Si3S12", "space_group": "R3c", "property": "Bader charges", "method": {"name": "r²SCAN, with Bader's analysis of the density", "program": "our DFT code", "known_error": "In our tests on over 100 crystals, our DFT code's and VASP's mean charges of an element differed by 0.01 e in the median, and by about 0.3 e at most, in perchlorates, where our DFT code's match a calculation with all the electrons."}, "notes": ["A Bader charge is not an oxidation state: in a salt it's usually smaller, and in an alloy it also counts how the atoms share the space.", "Our own script averages the atoms' charges, and gives any maximum of the density on a bond between two like atoms of a non-metal or metalloid to those atoms.", "The remaining notes are on the crystal's structure and ground state.", "A real form can lie above another if it is made at high pressure or temperature. DFT can also misrank two forms, as r²SCAN puts rutile above anatase, and hcp Co above bcc.", "r²SCAN leaves the 4f electron of trivalent Ce at the Fermi level, which can make an insulator a metal. A partly filled 4f shell has several states in r²SCAN, and a calculation can end in one that is up to 0.1 eV per atom above the lowest.", "r²SCAN can choose the wrong magnetic order, or give one to a crystal that really has none."], "caution": "The crystal's structure or ground state is in some doubt; see the notes after the results.", "structure": {"cell": {"a": 19.297, "c": 8.015}, "sites": [["Ce", "6a", 0, 0, 0], ["Ce", "18b", 0.0035, 0.2319, 0.2083], ["Si", "18b", 0.1476, 0.4671, 0.3233], ["S", "18b", 0.0014, 0.268, 0.8479], ["S", "18b", 0.083, 0.2013, 0.5072], ["S", "18b", 0.1256, 0.06, 0.75], ["S", "18b", 0.1534, 0.3811, 0.1696]], "relaxed_in": "r²SCAN", "starting_structure": "a measured one from the Crystallography Open Database"}, "values": {"mean_charges_e": {"Ce": 1.95, "Si": 2.71, "S": -1.33}, "mean_basin_volumes_Å3": {"Ce": 20.2, "Si": 5.5, "S": 27.8}}, "ground_state": {"method": "r²SCAN", "program": "our DFT code", "energy_above_hull_meV_per_atom": 13, "magnetic_order": "ferromagnetic", "kind_of_order_is_decided_in_this_method": false}, "notes_on_the_results": {"notes": ["The remaining notes are on the crystal's structure and ground state.", "The crystal lies 13 meV per atom above another structure of this formula, one built by analogy with a form of Gd₄Si₃S₁₂, in space group P2_1/c.", "The magnetic order is undecided, since the lowest states are too close to rank with confidence.", "Beside the open 4f shell of trivalent Ce, the gap in r²SCAN usually opens at the 4f levels, and one of this size was typically a third of HSE06's in our tests."]}, "run_times": {"this_property": ["Our DFT code, r²SCAN single point with Bader charges (38 atoms, 54 k-points, spin-polarised): 18 min on 16 vCPUs (AMD EPYC)."]}}